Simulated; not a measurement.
{"formula": "CsAgO", "space_group": "I4/mmm", "property": "point defect", "of": {"defect": "Sm on Ag's site"}, "method": {"name": "r²SCAN+rVV10 supercell at one k-point, searched from several starting structures in PBEsol, corrected for its size, and set against HSE06's band edges, with the 4f electrons of Sm held in the core, as many as Sm³⁺ has", "program": "VASP 6.6.1, with our DFT code for the band edges and the permittivity, and pydefect 0.10.1 for the correction", "known_error": "This sort of defect wasn't checked systematically, but donors' levels deeper than 0.1 eV were 0.4 eV from measured ones on average, and anion vacancies' 0.6 eV; any level at which the 4f shell of Sm gains or loses an electron is missing, and so is any charge that needs one; formation energies were 0.5 eV off for Schottky and Frenkel pairs, nearly all in halides, and a like calculation of neutral oxygen vacancies was 0.8 eV off."}, "notes": ["Charges from +2 to 0 were calculated, in a supercell of 48 atoms whose images lie 11.8 Å apart. There, at one mean-value k-point, away from Γ, VASP relaxed nine defect structures with PBEsol, and then, with r²SCAN+rVV10, the best at each charge that the defect held. A relaxation stops, often at its first step in the second functional, once it is predicted to gain under 4 meV more in the first or 8 meV in the second, and that gain is counted. One that runs out of steps may have up to 50 meV left. The size correction (after Kumagai and Oba) uses a static permittivity of 6.4 to 7.0 by axis.", "O₂ is taken as no richer than at 1000 K and 1 bar, and all else is at 0 K.", "The remaining notes are on the crystal's structure and ground state.", "A measured crystal that otherwise matches it is reported with a distortion to a lower symmetry, which the calculated one lacks.", "r²SCAN+rVV10 puts Cu's and Ag's filled d levels too high, so such a compound's gap is typically 0.8 to 1.5 eV too narrow, and can close."], "caution": "Some of these results are doubtful; see the notes after them.", "values": {"host_band_gap_eV": 2.75, "stable_charges": [2, 1, 0], "further_charges_may_be_stable": true, "transition_levels": [{"charges": "+2/+1", "above_valence_band_eV": 1.33, "below_conduction_band_eV": 1.42}, {"charges": "+1/0", "above_valence_band_eV": 2.21, "below_conduction_band_eV": 0.53}], "formation_energy_with_fermi_level_at_valence_band_top_eV": {"+2": 2.35, "+1": 3.68, "0": 5.89}, "formation_energy_with_fermi_level_in_mid_gap_eV": 5.05, "growth_for_these_energies": {"favours_the_defect": "most", "chemical_potentials_from_elements_at_0_K_eV": {"Sm": -7.54, "Ag": 0.0}, "in_equilibrium_with": ["elemental Ag", "solid Cs₃AgO₂ (structure by analogy)", "solid CsSmO₂ from the Materials Project"]}, "unpaired_electrons_outside_4f_shells": {"+2": 0, "+1": 1, "0": 0}, "capture_of_a_carrier": {"charge_before": 2, "captures": "electron", "zero_phonon_line_eV": 1.42, "relaxation_energy_eV": 0.62, "mean_phonon_energy_meV": 23, "huang_rhys_factor": null, "classical_barrier_to_nonradiative_capture_eV": 0.26, "emission_peak_if_radiative_eV": 0.8, "emission_width_at_300_K_eV": 0.44}}, "structure": {"cell": {"a": 10.131, "c": 6.129}, "sites": [["Cs", "8i", 0.3036, 0, 0], ["Ag", "8h", 0.3572, 0.3572, 0], ["O", "8j", 0.2144, 0.5, 0]], "relaxed_in": "r²SCAN+rVV10", "starting_structure": "a measured one from the Crystallography Open Database"}, "ground_state": {"method": "r²SCAN+rVV10", "program": "our DFT code", "energy_above_hull_meV_per_atom": 0, "magnetic_order": "none"}, "notes_on_the_results": {"notes": ["Aligned by the mean electrostatic potential, HSE06's valence-band top lies 0.71 eV below r²SCAN+rVV10's, and its conduction-band bottom 0.26 eV above r²SCAN+rVV10's, whose gap is 1.77 eV with the supercell's settings. Unless it is said below, a deep level stays put while those edges move, so its depth changes by that edge's shift.", "At a charge of +2, it has 2 O at 2.05 Å, where Ag had 2 O at 2.05 Å, and lies 1.2 Å off the site. At a charge of +1, with one unpaired electron and 55% of the atoms' spin on one Sm, it has 2 O at 2.10 Å, where Ag had 2 O at 2.05 Å, and lies 1.0 Å off the site. At a charge of 0, it has 2 O at 2.10 Å, where Ag had 2 O at 2.05 Å, and lies 0.9 Å off the site.", "At a charge of +2 the defect can capture an electron from the conduction-band bottom, which frees 1.42 eV. The atoms then move, by 18.0 amu^½ Å in mass-weighted distance, and give 0.62 eV to phonons, so the emission peaks at 0.80 eV. Of that relaxation, 0.20 eV is the correction for the cell's size, mostly for the ions' polarisation beyond it. The motion and its forces are only those within the cell. By the forces that set off that motion, the phonons' mean energy is 23 meV, and so the Huang–Rhys factor is 27. That makes the band 0.28 eV wide at half its height in the cold, and 0.44 eV at 300 K. The two states' parabolas cross 0.26 eV up, which is the classical barrier to capture without light. Any error in HSE06's gap passes into these energies. Stiff modes rule the phonons' mean energy, and far softer ones the atoms' motion, so that Huang–Rhys factor can't be trusted. This isn't the light of a transition within Sm's own d or f shells, which wasn't calculated. In our tests in GaN, this method's emission peaks were 0.15 to 0.9 eV too low.", "The 4f electrons of Sm are held in the core, so any band edge, level or trapping that they would bring is left out. No run was made at a negative charge, since the search stops where PBEsol shows no level of the defect's own for more electrons, so such a state isn't ruled out.", "Only the nearest neighbours are listed, so longer bonds may be left out. HSE06 often makes so wide a gap too narrow, by a few tenths of an eV or, in the widest, by over 2 eV, so levels may lie further from one edge or both than is given, and one just inside the true gap may be missed. The edges' error also passes into the formation energies of charged states, and of those with a shallow or localised carrier.", "The remaining notes are on the crystal's structure and ground state.", "The crystal's relaxation began in space group I4/m with 12 atoms in the primitive cell, and ended within 0.03 Å of the higher symmetry of space group I4/mmm.", "Learned potentials relaxed some other structures of this formula and put them higher, and DFT didn't calculate them, so one may still be lower."]}, "run_times": {"this_property": ["Our DFT code, r²SCAN single point, 2 runs (12 atoms): 8 s (32 k-points) and 17 s (160 k-points) on 4 vCPUs (AMD EPYC).", "Our DFT code, r²SCAN single point with band energies, 2 runs (12 atoms, 32 k-points): 7 s (bands at 3 k-points) and 16 s (bands at 34 k-points) on 4 vCPUs (AMD EPYC).", "Our DFT code, HSE06 single point (12 atoms, 45 k-points): 41 s on 16 vCPUs (AMD EPYC).", "Our DFT code, r²SCAN single point with band energies (12 atoms, 81 k-points, bands at 4 k-points): 13 s on 4 vCPUs (AMD EPYC).", "Our DFT code, r²SCAN DFPT Γ-point phonons, permittivity and Born charges with their ground state (12 atoms, 45 k-points, further k-points of its own for the field's response): 34 s on 16 vCPUs (AMD EPYC).", "pydefect, finite-size charge corrections, 9 runs: 2 to 3 s each on 4 vCPUs (Intel Xeon), summing to 20 s.", "Its runs, timed or not, include those on the perfect crystal, and any on an element, but not those behind its hull of competing phases."]}}